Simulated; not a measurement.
{"material": "amorphous Ta₅₄Nb₄₆ oxide", "family": "optical oxide films and glasses", "design": {"base": "Ta", "second": "Nb", "second_percent": 46, "third": null, "third_percent": 0, "fourth": null, "fourth_percent": 0}, "nominal_atomic_percent": {"Nb": 13.14, "O": 71.43, "Ta": 15.43}, "method": "One cell of this glass, which learned potentials quenched from the melt and DFT then relaxed. One cell's values scatter about the glass's. Springs kept the hot anions from pairing. So fast a quench leaves more disorder than a real glass has, and the composition may really crystallise or unmix. VASP then calculated the cells in r²SCAN+rVV10 at one k-point, without spin. A cell counts as relaxed if no force is over 0.15 eV/Å. A learned potential proposes how the ions follow a strain or a field, and directions in which it slides are pinned. That can leave one cell's modulus a fifth too high. The moduli are Voigt's averages, an upper bound. Neighbours are counted within 1.32 times the cation's usual distance to its three nearest anions, and their means are over the cations. The mean bond length averages each kind of bond's median. The formation energy is from the elements' crystals and molecules, whose runs had their own cutoff and k-meshes, with no correction. The electrons' responses are plain r²SCAN's. The spectrum is of independent electrons on a finer mesh, with the empty bands raised by HSE06's shift. Tauc's line is fitted where α is 30,000 to 200,000 per cm, and no gap is given where it ends well below the cells' lowest transitions. The index is at 633 nm, from ε∞ in a finite field, with that spectrum's dispersion.", "check_against_measurements": {"summary": "Against measurements on dense films and bulk glasses of oxides and oxynitrides, this method's mean error, and its root-mean-square error in a change, were: density 1% low and 5% (45 cases); Young's modulus 18% low and 21% (29 cases); index 1% high and 3% (34 cases); dielectric constant κ 3% low and 37% (76 cases); Tauc gap 13% low and 23% (31 cases, and 1 with no value). Over amorphous materials of all sorts, they were 1% high and 2% for 50 bond lengths, and 1% high and 13% for 53 coordination numbers. No formation energy or thermal conductivity was compared.", "properties": {"density": {"bar": "met", "least_change_taken_as_resolved": "12%"}, "Young's modulus": {"bar": "missed, with an error in a change of 21% (23% among films), against a bar of 11% and 64% for predicting no change", "least_change_taken_as_resolved": "26%"}, "refractive index": {"bar": "missed, with an error in a change of 4.1% among films, against a bar of 3.5% and 19% for predicting no change", "least_change_taken_as_resolved": "7%"}, "dielectric constant κ": {"bar": "missed, with an error in a change of 37% (45% among films), against a bar of 15% and 90% for predicting no change", "least_change_taken_as_resolved": "57%"}, "Tauc gap": {"bar": "missed, with an error in a change of 23%, against a bar of 9% and 39% for predicting no change", "least_change_taken_as_resolved": "26%"}, "mean bond length": {"bar": "missed, with an error in a change of 2.7% among films, against a bar of 2% and 22% for predicting no change", "least_change_taken_as_resolved": "4%"}, "mean coordination number": {"bar": "missed, with an error in a change of 13% (15% among films), against a bar of 10% and 69% for predicting no change", "least_change_taken_as_resolved": "17%"}}}, "atoms_in_the_cell": {"Nb": 13, "O": 70, "Ta": 15}, "density_g_per_cm3": 5.85, "youngs_modulus_gpa": 62.39, "mean_coordination": 5.571, "mean_bond_length_angstrom": 1.974, "formation_energy_ev_per_atom": -2.935, "bulk_modulus_gpa": 42.447, "shear_modulus_gpa": 24.856, "failures": [], "structure_from_the_learned_potential": {"cubic_cell_side_angstrom": 11.341, "positions_angstrom": {"Nb": [[11.073, 4.682, 9.99], [6.768, 6.171, 0.336], [9.578, 1.62, 8.898], [0.467, 0.252, 2.819], [1.346, 3.331, 6.912], [6.557, 9.49, 2.191], [6.142, 2.544, 10.854], [1.711, 7.829, 9.482], [10.389, 3.273, 3.968], [3.924, 0.578, 1.736], [6.231, 1.226, 7.789], [8.989, 0.704, 0.692], [9.171, 8.199, 4.525]], "O": [[0.007, 3.962, 5.292], [4.08, 10.719, 0.213], [3.453, 7.081, 8.623], [7.881, 7.127, 10.566], [5.887, 5.285, 4.112], [6.287, 3.015, 8.822], [2.727, 0.807, 9.819], [1.051, 1.618, 5.905], [9.882, 6.214, 9.203], [10.643, 4.824, 2.809], [10.997, 2.061, 7.759], [0.32, 2.088, 3.022], [2.683, 7.72, 11.09], [10.222, 7.629, 3.055], [2.268, 5.06, 6.733], [9.627, 11.318, 7.696], [5.007, 6.665, 6.91], [5.209, 5.778, 1.572], [4.15, 1.827, 3.301], [0.655, 3.124, 10.439], [5.51, 1.639, 0.977], [3.022, 6.61, 2.214], [11.236, 10.882, 4.434], [0.108, 8.677, 9.849], [5.136, 6.473, 10.503], [3.408, 6.468, 4.822], [4.123, 11.292, 7.69], [5.409, 8.148, 3.431], [2.246, 11.115, 2.47], [7.874, 6.963, 4.949], [7.976, 9.198, 3.387], [6.813, 5.72, 8.725], [5.573, 0.691, 9.582], [4.381, 3.033, 10.344], [2.772, 4.594, 0.071], [2.911, 8.633, 6.231], [10.481, 7.069, 5.564], [7.678, 10.76, 1.193], [0.034, 4.678, 7.868], [9.802, 1.693, 5.065], [1.081, 7.201, 7.606], [10.239, 0.836, 10.426], [9.044, 2.009, 1.851], [1.007, 6.031, 10.034], [8.698, 9.613, 9.613], [10.197, 5.014, 0.247], [9.111, 9.577, 5.845], [9.765, 8.125, 7.897], [3.076, 11.288, 5.299], [5.562, 1.6, 6.057], [9.268, 3.617, 9.212], [8.038, 6.077, 1.862], [8.857, 5.26, 6.808], [8.53, 3.978, 4.178], [3.018, 3.017, 5.709], [2.559, 9.613, 8.849], [6.866, 4.274, 11.298], [5.2, 10.716, 2.63], [2.74, 1.826, 0.87], [7.894, 1.602, 10.553], [5.104, 9.058, 9.353], [0.791, 10.556, 6.943], [10.166, 7.616, 0.458], [7.022, 8.264, 7.787], [8.03, 1.989, 7.64], [6.674, 4.064, 6.483], [6.337, 8.165, 0.975], [10.607, 11.092, 1.515], [2.256, 2.964, 8.422], [7.0, 10.922, 7.493]], "Ta": [[2.616, 10.299, 6.907], [9.88, 6.214, 1.771], [8.393, 9.577, 7.675], [7.448, 5.088, 5.133], [3.042, 6.709, 6.686], [3.552, 6.155, 0.462], [9.61, 7.993, 10.029], [2.552, 2.554, 10.453], [7.694, 4.233, 8.124], [4.11, 10.692, 9.658], [10.588, 6.41, 7.283], [3.934, 1.594, 5.1], [10.862, 0.56, 6.163], [5.535, 7.293, 8.629], [4.593, 6.546, 3.389]]}}, "structure_relaxed_by_dft": {"cubic_cell_side_angstrom": 11.269, "positions_angstrom": {"Nb": [[11.012, 4.666, 9.924], [6.728, 6.177, 0.374], [9.524, 1.612, 8.885], [0.483, 0.137, 2.786], [1.308, 3.265, 6.856], [6.508, 9.454, 2.222], [6.111, 2.549, 10.784], [1.708, 7.84, 9.399], [10.299, 3.161, 3.895], [3.893, 0.552, 1.732], [6.147, 1.26, 7.72], [8.952, 0.681, 0.712], [9.199, 8.215, 4.485]], "O": [[11.25, 3.832, 5.26], [4.109, 10.621, 0.228], [3.441, 7.045, 8.576], [7.801, 7.121, 10.488], [5.823, 5.277, 4.077], [6.201, 3.022, 8.747], [2.714, 0.794, 9.792], [1.081, 1.475, 5.932], [9.793, 6.192, 9.144], [10.599, 4.757, 2.803], [10.899, 2.052, 7.681], [0.349, 1.967, 3.015], [2.671, 7.733, 11.007], [10.232, 7.629, 3.024], [2.262, 4.992, 6.746], [9.555, 11.243, 7.707], [4.986, 6.564, 6.846], [5.126, 5.728, 1.569], [4.093, 1.862, 3.253], [0.596, 3.079, 10.414], [5.485, 1.628, 0.963], [2.961, 6.649, 2.174], [11.149, 10.703, 4.387], [0.106, 8.69, 9.782], [5.088, 6.428, 10.441], [3.293, 6.412, 4.761], [4.095, 0.041, 7.619], [5.35, 8.138, 3.469], [2.27, 10.943, 2.433], [7.911, 6.946, 4.868], [7.947, 9.188, 3.38], [6.779, 5.671, 8.668], [5.552, 0.716, 9.539], [4.34, 3.053, 10.324], [2.669, 4.564, 0.077], [3.005, 8.597, 6.213], [10.474, 7.079, 5.524], [7.608, 10.692, 1.176], [0.026, 4.658, 7.824], [9.74, 1.594, 5.016], [1.086, 7.186, 7.542], [10.209, 0.789, 10.384], [9.07, 1.971, 1.906], [1.001, 6.033, 9.953], [8.597, 9.577, 9.567], [10.117, 5.001, 0.25], [9.097, 9.606, 5.818], [9.699, 8.103, 7.842], [3.076, 11.172, 5.18], [5.549, 1.627, 5.965], [9.234, 3.616, 9.17], [8.014, 6.058, 1.888], [8.82, 5.25, 6.74], [8.458, 3.907, 4.124], [2.952, 2.986, 5.669], [2.551, 9.591, 8.778], [6.829, 4.276, 11.251], [5.202, 10.71, 2.708], [2.698, 1.799, 0.89], [7.887, 1.606, 10.488], [5.091, 9.014, 9.268], [0.746, 10.345, 6.863], [10.101, 7.6, 0.466], [6.971, 8.205, 7.686], [7.986, 2.016, 7.608], [6.643, 4.053, 6.41], [6.257, 8.095, 1.015], [10.526, 10.933, 1.491], [2.193, 2.915, 8.397], [6.937, 10.89, 7.44]], "Ta": [[2.599, 10.257, 6.823], [9.861, 6.177, 1.781], [8.314, 9.541, 7.627], [7.411, 5.079, 5.054], [3.028, 6.644, 6.636], [3.496, 6.127, 0.44], [9.557, 7.972, 9.97], [2.512, 2.558, 10.412], [7.677, 4.193, 8.04], [4.102, 10.647, 9.596], [10.521, 6.385, 7.235], [3.898, 1.578, 5.039], [10.772, 0.457, 6.143], [5.501, 7.224, 8.571], [4.526, 6.539, 3.362]]}}, "run_times": ["melt and quench on the learned potential PET-MAD-S 1.6, 5 runs (98 atoms): 6,275 to 10,199 s each on 4 vCPUs (AMD EPYC).", "r²SCAN+rVV10 relaxation in VASP, 6 runs (98 atoms): 433 to 1,455 s each on 16 vCPUs (AMD EPYC, Intel Xeon).", "r²SCAN response to a field in VASP, 4 runs (98 atoms): 1,919 to 2,686 s each on 16 vCPUs (AMD EPYC, Intel Xeon).", "r²SCAN+rVV10 force constants in VASP, 4 runs (98 atoms): 536 to 1,220 s each on 16 vCPUs (AMD EPYC, Intel Xeon).", "r²SCAN+rVV10 elastic constants in VASP, 6 runs (98 atoms): 798 to 1,574 s each on 16 vCPUs (AMD EPYC, Intel Xeon).", "HSE06 levels in VASP, 4 runs (98 atoms): 212 to 529 s each on 16 vCPUs (AMD EPYC, Intel Xeon).", "r²SCAN optical spectrum in VASP, 4 runs (98 atoms): 709 to 977 s each on 16 vCPUs (AMD EPYC).", "r²SCAN response to a field in VASP (again, by damped steps, as the Born charges had missed their sum rule) (98 atoms): 2,412 s on 16 vCPUs (Intel Xeon).", "melt and quench on the learned potential PET-MAD-S 1.6 (with VASP's single points, to correct its pressure) (98 atoms): 3,563 s on 4 vCPUs (Intel Xeon)."]}